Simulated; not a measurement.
{"formula": "Na2ReH9", "space_group": "Pnma", "property": "relaxed structure and formation energy", "method": {"name": "r²SCAN", "program": "dft", "known_error": "On compounds other than oxides and halides in our tests, it missed measured formation enthalpies by 0.06 eV per atom and volumes by 1.6% on average. Its competing phases and elements may have used any of our builds. Put on one zero, their energies agreed within 0.13 meV per atom in nine of ten, but about one magnetic run in fifty ended in another state."}, "notes": ["A learned potential took the relaxation's first steps, and DFT finished it. No distortion of lower symmetry was looked for, except any that an order of spins or orbitals brings, so the crystal may be unstable against one.", "The values with spin–orbit coupling rest on a further run, with no atom moved. All the others leave it out.", "The hull is built from a list of measured and predicted phases of these elements, in the same method. Most of those were relaxed by a learned potential and then loosely by DFT, which in a few left the potential's cell as it was.", "In our tests the cohesive energies of 22 transition metals missed by 0.4 eV per atom on average, and a compound carries its elements' errors in proportion.", "The formation energy leaves out zero-point energy, which matters with so much hydrogen.", "A label such as Na1 counts that element's sites, in the structure's order.", "The formation energy is relative to bcc Na, hcp Re and H₂ molecules.", "Our list of phases has no other structure of this formula, so none was compared.", "The gap in r²SCAN is typically 20 to 30% too narrow, by our tests.", "With spin–orbit coupling a gap in r²SCAN is usually too narrow, so it needn't be nearer the real one than the gap without."], "structure": {"cell": {"a": 8.674, "b": 5.123, "c": 9.882}, "sites": [["Na", "4c", 0.0416, 0.25, 0.161], ["Na", "4c", 0.126, 0.25, 0.5731], ["Re", "4c", 0.2506, 0.25, 0.8823], ["H", "4c", 0.0593, 0.25, 0.8791], ["H", "4c", 0.3434, 0.25, 0.0312], ["H", "4c", 0.344, 0.25, 0.7357], ["H", "8d", 0.1103, 0.5157, 0.3785], ["H", "8d", 0.1763, 0.0139, 0.9835], ["H", "8d", 0.1834, 0.0141, 0.7782]], "relaxed_in": "r²SCAN", "before_relaxation": {"source": "a guess, made by putting other elements into another crystal's structure, and relaxing or resizing it with learned potentials", "space_group": "Pnma", "cell": {"a": 8.577, "b": 5.173, "c": 9.758}, "sites": [["Na", "4c", 0.0337, 0.25, 0.1618], ["Na", "4c", 0.1292, 0.25, 0.5654], ["Re", "4c", 0.2488, 0.25, 0.8776], ["H", "4c", 0.0551, 0.25, 0.8693], ["H", "4c", 0.3379, 0.25, 0.0308], ["H", "4c", 0.3496, 0.25, 0.7323], ["H", "8d", 0.1096, 0.5203, 0.3762], ["H", "8d", 0.17, 0.019, 0.9796], ["H", "8d", 0.1829, 0.0195, 0.7696]]}}, "values": {"formation_energy_eV_per_atom": -0.275, "energy_above_hull_meV_per_atom": 0, "cohesive_energy_eV_per_atom": 2.83, "band_gap_eV": 5.55, "gap_is_direct": true, "least_direct_gap_eV": 5.55, "density_g_per_cm3": 3.65, "volume_Å3_per_atom": 9.15, "magnetic_order": "none", "formation_energy_with_spin_orbit_eV_per_atom": -0.268, "band_gap_with_spin_orbit_eV": 5.4, "least_direct_gap_with_spin_orbit_eV": 5.41, "dimensions_of_bonding": 3, "is_polar": false, "nearest_neighbours_Å": {"Re–H": 1.66, "Na–H": 2.36}, "neighbours": {"Na1": "16 H at 2.43 to 2.98 Å", "Na2": "12 H at 2.36 to 2.66 Å [distorted NaH₁₂ cuboctahedron]", "Re": "9 H at 1.66 to 1.70 Å [ReH₉ tricapped trigonal prism]", "H1 and H2": "1 Re at 1.66 to 1.68 Å and 3 Na at 2.61 to 2.79 Å", "H3": "1 Re at 1.66 Å and 3 Na (1 at 2.48 and 2 at 2.84 Å)", "H4": "1 Re at 1.70 Å and 3 Na (1 at 2.36, 1 at 2.42 and 1 at 2.61 Å)", "H5": "1 Re at 1.70 Å and 3 Na (1 at 2.36, 1 at 2.43 and 1 at 2.73 Å)", "H6": "1 Re at 1.69 Å and 2 Na at 2.41 and 2.45 Å"}, "shortest_distances_of_other_pairs_Å": {"Na–Re": 3.24, "Na–Na": 3.66}, "lowest_mixture_of_other_formulas": [{"formula": "Na3ReH8", "space_group": "I-42m", "share_of_atoms": 0.667, "formation_energy_eV_per_atom": -0.297, "structure_is_from": "Alexandria"}, {"formula": "H2", "share_of_atoms": 0.306}, {"formula": "Re", "share_of_atoms": 0.028}], "energy_above_that_mixture_meV_per_atom": -77}, "notes_on_the_results": {"notes": ["Through its 16 H, Na1 shares faces with 4 Na and 5 Re, edges with 8 Na, and a corner with 1 Na. Through its 12 H, Na2 shares faces with 4 Na and 4 Re, edges with 4 Na, and corners with 3 Na. Through its 9 H, Re shares faces with 9 Na.", "The relaxed crystal is itself among the listed phases, one built by analogy with a form of KNaReH₉.", "No moments survive from a start with parallel spins.", "The band gap is direct, at a point near k = (0.01, 0.36, 0.02). Here k is in the reciprocal axes of the conventional cell."]}, "run_times": {"relaxation_and_ground_state": ["The learned potential PET-MAD, first guess at the structure, which DFT may not use (48 atoms): 15 s on 4 vCPUs (Intel Xeon).", "r²SCAN single point, 2 runs (48 atoms): 10 s (24 k-points, spin-polarised) and 11 s (90 k-points) on 16 vCPUs (Intel Xeon).", "r²SCAN single point (48 atoms, 16 k-points): 14 s on 4 vCPUs (Intel Xeon).", "r²SCAN relaxation (48 atoms, 24 k-points, 7 steps): 9 s on 16 vCPUs (Intel Xeon).", "r²SCAN single point with band energies, 3 runs (48 atoms, 24 k-points): from 8 s (bands at 30 k-points) to 12 s (bands at 51 k-points) on 16 vCPUs (Intel Xeon), summing to 29 s.", "r²SCAN+SOC single point with band energies, 2 runs (48 atoms, 16 k-points): 13 s (bands at 14 k-points) and 26 s (with a search for the band edges over many further k-points) on 16 vCPUs (Intel Xeon).", "Together these used 28 vCPU-minutes."]}}